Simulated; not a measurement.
{"material": "MoSi₂ on c-BN(110)", "family": "contacts to nitride semiconductors", "design": {"semiconductor": "c-BN", "face": "(110)", "contact": "MoSi2"}, "name": "MoSi₂ on c-BN(110)", "semiconductor": "c-BN", "semiconductor_face": "(110)", "contact": "MoSi2", "contact_structure": "MoSi₂ type", "contact_space_group": "I4/mmm", "spin": "none, so any magnetic order is left out", "terminating_element": null, "segregated_element": null, "method": "Periodic cells of alternating semiconductor and contact, each with two interfaces and its own orientation of the contact, which takes the strain. The learned potential PET-MAD chose each cell's endings and arrangement. Our DFT code then relaxed all but the semiconductor's middle in r²SCAN (PAW, 480 eV). A barrier joins r²SCAN's Fermi level to the bulk's HSE06 band edges through the electrostatic potential in that middle, with spin–orbit coupling in the valence edge. It and the interface energy are means of the cell's two interfaces. The interface energy is against the bulk semiconductor and the strained contact, whose strain energy is the learned potential's, at the chemical potentials given, which are in the middle of any range that is left free, and against the pure element for any added atoms. That with no reservoir has each cell at the potentials that favour it least, of those that the two crystals allow. A relaxation has settled once its forces are under 0.12 eV/Å and the next step promises under 0.03 eV, or once they are under 0.35 eV/Å and two steps have gained under 0.03 eV.", "check_against_measurements": {"summary": "This method failed its comparison with measurements on such contacts. Against published electron barriers of 13 contacts on GaN and AlN, it was 1.16 eV off (root mean square), though studies of n-type and p-type layers differ by more than that among themselves. Within one study, the difference between two contacts was 1.00 eV off, which is worse than the 0.42 eV of predicting none. AlGaN₂, BN, most compounds and interface energies are unchecked. That comparison came before the search was made to favour stoichiometric faces, and a rerun of most of its cases was still worse than predicting none. The calculated gaps of GaN and AlN are 3.15 and 5.61 eV, against a measured 3.43 (Liu et al., MRS Proceedings) and 6.02 (Physical Review B 82, 075208, 2010). So these values are this method's, and aren't known to be a real contact's.", "properties": {}}, "notes": ["every interface is clean and at 0 K; the search lets the outer 3 to 4 Å of each crystal mix, which for a reactive metal can take up most or all of the contact, as that may be only 11 Å thick", "the search is short and can miss the lowest arrangement, and the barriers have no image lowering or band bending", "the k-mesh is shifted to leave out the zone's centre, so states at a band's very edge aren't sampled; a negative barrier means that the Fermi level lies in the band, and its size is rough", "VASP supplied the band edges' small steps from the k-mesh to the true extrema, and the spin–orbit shift", "in choosing the cells, any more or less N than a stoichiometric face has was priced at whichever end of the semiconductor's range of chemical potentials favours it least"], "electron_barrier_eV": 2.88, "hole_barrier_eV": 2.91, "hse06_band_gap_eV": 5.78, "interface_energy_J_per_m2": 4.57, "interface_energy_with_no_reservoir_J_per_m2": 4.78, "values_are": "means over the cells", "cells_without_a_result": 0, "barrier_standard_error_eV": 0.16, "barrier_standard_error_is": "from the 0.27 eV by which such a contact's cells usually scatter", "chemical_potentials_against_the_elements_eV": {"B": -1.32, "N": -1.32, "Mo": -0.71, "Si": -0.35}, "cells": [{"contact_face": "(101)", "contact_strains_percent": [4.5, -2.0], "area_angstrom2": 55.4, "formula": "B96Mo20N96Si37", "electron_barrier_eV": 3.01, "hole_barrier_eV": 2.77, "interface_energy_J_per_m2": 4.45, "rough_electron_barriers_at_the_semiconductors_upper_and_lower_faces_from_the_field_in_its_middle_eV": [2.94, 3.09], "k_mesh": [6, 2, 1], "largest_force_eV_per_angstrom": 0.313, "relaxation_settled": true, "thickest_mixed_layer_angstrom": 0.0, "contact_atoms": 57, "contact_atoms_over_3.6_angstrom_from_the_semiconductors": 38, "structure_from_the_learned_potential": {"lattice_angstrom": [[2.555, 3.613, 0.0], [-10.22, 7.227, 0.0], [2.797, -2.625, 35.163]], "species": ["Si", "Si", "Si", "Si", "Si", "Si", "Si", "Si", "Mo", "Mo", "Mo", "Mo", "Si", "Si", "Si", "Si", "B", "N", "N", "N", "B", "N", "N", "N", "B", "B", "B", "B", "N", "B", "B", "B", "N", "N", "N", "N", "B", "B", "N", "B", "B", "N", "N", "N", "B", "B", "N", "N", "B", "N", "B", "B", "N", "B", "B", "B", "N", "N", "B", "N", "N", "B", "N", "B", "B", "N", "N", "B", "N", "B", "B", "N", "N", "B", "B", "N", "N", "N", "N", "N", "N", "N", "B", "B", "B", "B", "B", "B", "N", "N", "N", "N", "N", "N", "B", "B", "B", "B", "B", "B", "N", "N", "N", "N", "N", "N", "B", "B", "B", "B", "B", "B", "N", "N", "N", "N", "N", "N", "B", "B", "B", "B", "B", "B", "N", "N", "N", "N", "N", "N", "B", "B", "B", "B", "B", "B", "N", "N", "N", "N", "N", "N", "B", "B", "B", "B", "B", "B", "N", "N", "B", "N", "B", "B", "B", "B", "N", "N", "N", "B", "N", "N", "N", "B", "N", "N", "B", "B", "B", "B", "N", "B", "B", "B", "B", "B", "N", "B", "N", "B", "N", "N", "N", "N", "B", "N", "B", "N", "N", "B", "N", "B", "B", "N", "N", "B", "B", "B", "B", "B", "N", "N", "N", "B", "N", "N", "B", "N", "Si", "Mo", "Mo", "Mo", "Mo", "Si", "Si", "Si", "Si", "Si", "Si", "Si", "Si", "Mo", "Mo", "Mo", "Mo", "Si", "Si", "Si", "Si", "Si", "Si", "Si", "Si", "Mo", "Mo", "Mo", "Mo", "Si", "Si", "Si", "Si", "Si", "Si", "Si", "Si", "Mo", "Mo", "Mo", "Mo"], "cartesian_positions_angstrom": [[-5.49, 5.598, -14.043], [-3.533, 2.865, -13.963], [-7.393, 8.272, -13.853], [0.934, 3.754, -13.816], [-3.484, 6.887, -13.203], [-7.94, 5.908, -12.968], [-1.61, 4.176, -12.936], [0.322, 1.388, -12.835], [-4.019, 4.616, -12.244], [-5.824, 7.181, -12.085], [-7.828, 9.868, -11.827], [-2.264, 1.932, -11.751], [-6.31, 4.797, -11.372], [-2.224, 6.087, -11.298], [-0.048, 3.196, -11.185], [-8.149, 7.386, -11.028], [-3.88, 5.47, -9.651], [-5.132, 6.358, -9.583], [-2.509, 2.632, -9.549], [-2.524, 6.233, -9.53], [-6.391, 5.505, -9.533], [0.018, 2.607, -9.499], [-7.659, 9.92, -9.511], [-7.737, 6.339, -9.511], [-8.878, 9.064, -9.492], [-1.286, 1.832, -9.457], [-1.198, 5.464, -9.439], [-6.419, 9.18, -9.326], [-3.838, 4.497, -8.385], [-2.553, 3.622, -8.356], [-5.09, 7.232, -8.335], [-5.1, 3.622, -8.333], [-1.257, 4.458, -8.32], [-6.38, 4.515, -8.311], [1.275, 4.467, -8.297], [-6.394, 8.113, -8.299], [0.005, 0.018, -8.275], [0.013, 3.576, -8.26], [-8.932, 8.12, -8.263], [-7.676, 7.228, -8.235], [-3.834, 5.422, -7.054], [-2.549, 6.316, -7.053], [-2.553, 2.707, -7.052], [-5.108, 6.324, -7.038], [-1.272, 5.419, -7.014], [-6.375, 5.411, -7.013], [-7.659, 9.946, -7.003], [0.004, 2.688, -7.001], [-1.281, 1.798, -6.996], [-7.662, 6.319, -6.991], [1.29, 1.812, -6.976], [-6.386, 9.043, -6.975], [-3.83, 4.511, -5.777], [-5.109, 3.608, -5.758], [-2.556, 3.611, -5.76], [-5.101, 7.214, -5.743], [-1.278, 4.514, -5.753], [-1.277, 0.901, -5.738], [0.001, 3.613, -5.732], [-6.386, 4.51, -5.747], [-6.379, 8.129, -5.739], [0.005, 0.005, -5.723], [-8.933, 8.125, -5.732], [-7.654, 7.222, -5.715], [-3.828, 5.411, -4.477], [-2.556, 6.321, -4.48], [-2.557, 2.71, -4.48], [-1.28, 5.42, -4.466], [-5.11, 6.308, -4.473], [-1.274, 1.812, -4.462], [-6.39, 5.411, -4.462], [0.005, 2.711, -4.467], [-7.658, 9.936, -4.465], [-6.378, 9.032, -4.455], [1.284, 1.808, -4.459], [-7.662, 6.32, -4.46], [-6.387, 8.13, -3.194], [-3.832, 4.517, -3.194], [-6.387, 4.517, -3.194], [-1.278, 4.517, -3.194], [-8.942, 8.13, -3.194], [-1.278, 0.903, -3.194], [-7.665, 7.227, -3.194], [-5.11, 3.613, -3.194], [-5.11, 7.227, -3.194], [-2.555, 3.613, -3.194], [-10.22, 7.227, -3.194], [0.0, 3.613, -3.194], [-7.665, 6.323, -1.916], [-2.555, 6.323, -1.916], [-5.11, 6.323, -1.916], [-2.555, 2.71, -1.916], [-7.665, 9.936, -1.916], [0.0, 2.71, -1.916], [-6.387, 9.033, -1.916], [-3.832, 5.42, -1.916], [-6.387, 5.42, -1.916], [-1.278, 5.42, -1.916], [1.278, 1.807, -1.916], [-1.278, 1.807, -1.916], [-6.387, 8.13, -0.639], [-3.832, 4.517, -0.639], [-6.387, 4.517, -0.639], [-1.278, 4.517, -0.639], [-8.942, 8.13, -0.639], [-1.278, 0.903, -0.639], [-7.665, 7.227, -0.639], [-5.11, 3.613, -0.639], [-5.11, 7.227, -0.639], [-2.555, 3.613, -0.639], [0.0, 0.0, -0.639], [0.0, 3.613, -0.639], [-7.665, 6.323, 0.639], [-2.555, 6.323, 0.639], [-5.11, 6.323, 0.639], [-2.555, 2.71, 0.639], [-7.665, 9.936, 0.639], [0.0, 2.71, 0.639], [-6.387, 9.033, 0.639], [-3.832, 5.42, 0.639], [-6.387, 5.42, 0.639], [-1.278, 5.42, 0.639], [-8.942, 9.033, 0.639], [-1.278, 1.807, 0.639], [-6.387, 8.13, 1.916], [-3.832, 4.517, 1.916], [-6.387, 4.517, 1.916], [-1.278, 4.517, 1.916], [-8.942, 8.13, 1.916], [-1.278, 0.903, 1.916], [-7.665, 7.227, 1.916], [-5.11, 3.613, 1.916], [-5.11, 7.227, 1.916], [-2.555, 3.613, 1.916], [-10.22, 7.227, 1.916], [0.0, 3.613, 1.916], [-7.665, 6.323, 3.194], [-2.555, 6.323, 3.194], [-5.11, 6.323, 3.194], [-2.555, 2.71, 3.194], [-7.665, 9.936, 3.194], [0.0, 2.71, 3.194], [-6.387, 9.033, 3.194], [-3.832, 5.42, 3.194], [-6.387, 5.42, 3.194], [-1.278, 5.42, 3.194], [1.278, 1.807, 3.194], [-1.278, 1.807, 3.194], [-3.826, 4.524, 4.466], [-6.392, 8.126, 4.468], [-5.104, 3.623, 4.458], [-8.947, 8.126, 4.474], [-2.556, 3.616, 4.461], [-5.108, 7.232, 4.462], [-0.0, -0.007, 4.464], [-7.667, 7.221, 4.469], [-6.385, 4.521, 4.474], [-1.279, 4.514, 4.471], [-1.277, 0.896, 4.473], [-0.001, 3.612, 4.467], [-2.55, 6.332, 5.733], [-7.67, 9.926, 5.745], [-2.548, 2.716, 5.743], [-3.826, 5.427, 5.734], [-5.11, 6.322, 5.74], [-7.675, 6.304, 5.744], [-1.27, 5.43, 5.731], [-6.394, 9.019, 5.74], [1.276, 1.795, 5.749], [-6.389, 5.423, 5.741], [0.004, 2.709, 5.758], [-1.274, 1.809, 5.742], [0.001, -0.018, 6.993], [-5.119, 7.223, 6.99], [-5.104, 3.631, 6.997], [-2.544, 3.629, 6.996], [-3.822, 4.533, 7.012], [-7.67, 7.208, 7.004], [-1.27, 4.528, 7.021], [0.004, 3.619, 7.015], [-6.392, 8.11, 7.019], [-8.95, 8.108, 7.028], [-3.841, 8.126, 7.028], [-1.272, 0.896, 7.035], [-1.273, 5.461, 8.254], [-2.537, 6.356, 8.285], [-3.824, 5.451, 8.287], [-7.668, 9.862, 8.298], [-2.544, 2.722, 8.306], [-6.391, 8.992, 8.304], [-5.131, 6.295, 8.309], [-6.404, 5.41, 8.305], [1.271, 1.78, 8.311], [-7.674, 6.279, 8.304], [0.002, 2.691, 8.334], [-1.264, 1.806, 8.326], [0.012, 0.068, 9.34], [-5.122, 7.315, 9.417], [-2.597, 3.717, 9.51], [0.023, 3.673, 9.514], [-8.96, 8.06, 9.528], [-3.825, 4.621, 9.551], [-1.231, 4.522, 9.557], [-5.07, 3.722, 9.549], [1.322, 4.42, 9.574], [-6.391, 8.058, 9.575], [-7.689, 7.23, 9.578], [-3.879, 8.054, 9.655], [-1.177, 5.868, 10.924], [-3.544, 6.23, 11.419], [-5.431, 9.003, 11.39], [0.166, 0.928, 11.439], [-1.71, 3.576, 11.616], [-7.939, 9.427, 12.262], [-6.046, 6.675, 12.314], [0.409, 4.821, 12.48], [-4.203, 4.056, 12.504], [-8.493, 7.092, 13.208], [-4.083, 8.006, 13.283], [-0.175, 2.53, 13.359], [-2.167, 5.273, 13.433], [-6.498, 8.376, 14.317], [1.816, 3.836, 14.369], [-2.696, 2.942, 14.404], [-4.604, 5.681, 14.362], [-7.049, 6.071, 15.295], [-8.925, 8.733, 15.31], [-0.644, 4.224, 15.343], [-2.598, 6.981, 15.344], [-5.081, 7.362, 16.291], [-6.956, 10.029, 16.286], [-1.203, 1.902, 16.298], [-3.155, 4.644, 16.311], [-7.503, 7.714, 17.321], [0.817, 3.194, 17.282], [-1.136, 5.927, 17.284], [-5.618, 5.031, 17.307], [-5.49, 9.011, 18.307], [0.278, 0.866, 18.262], [-1.664, 3.596, 18.237], [-3.609, 6.331, 18.277], [-6.073, 6.686, 19.298], [-7.97, 9.384, 19.266], [0.333, 4.88, 19.195], [-4.177, 4.003, 19.224], [-8.513, 7.066, 20.332], [-0.185, 2.557, 20.155], [-2.151, 5.286, 20.17], [-4.064, 7.976, 20.307]]}, "structure_relaxed_in_r2scan": {"lattice_angstrom": [[2.555, 3.613, 0.0], [-10.22, 7.227, 0.0], [2.902, -2.478, 35.173]], "species": ["Si", "Si", "Si", "Si", "Si", "Si", "Si", "Si", "Mo", "Mo", "Mo", "Mo", "Si", "Si", "Si", "Si", "B", "N", "N", "N", "B", "N", "N", "N", "B", "B", "B", "B", "N", "B", "B", "B", "N", "N", "N", "N", "B", "B", "N", "B", "B", "N", "N", "N", "B", "B", "N", "N", "B", "N", "B", "B", "N", "B", "B", "B", "N", "N", "B", "N", "N", "B", "N", "B", "B", "N", "N", "B", "N", "B", "B", "N", "N", "B", "B", "N", "N", "N", "N", "N", "N", "N", "B", "B", "B", "B", "B", "B", "N", "N", "N", "N", "N", "N", "B", "B", "B", "B", "B", "B", "N", "N", "N", "N", "N", "N", "B", "B", "B", "B", "B", "B", "N", "N", "N", "N", "N", "N", "B", "B", "B", "B", "B", "B", "N", "N", "N", "N", "N", "N", "B", "B", "B", "B", "B", "B", "N", "N", "N", "N", "N", "N", "B", "B", "B", "B", "B", "B", "N", "N", "B", "N", "B", "B", "B", "B", "N", "N", "N", "B", "N", "N", "N", "B", "N", "N", "B", "B", "B", "B", "N", "B", "B", "B", "B", "B", "N", "B", "N", "B", "N", "N", "N", "N", "B", "N", "B", "N", "N", "B", "N", "B", "B", "N", "N", "B", "B", "B", "B", "B", "N", "N", "N", "B", "N", "N", "B", "N", "Si", "Mo", "Mo", "Mo", "Mo", "Si", "Si", "Si", "Si", "Si", "Si", "Si", "Si", "Mo", "Mo", "Mo", "Mo", "Si", "Si", "Si", "Si", "Si", "Si", "Si", "Si", "Mo", "Mo", "Mo", "Mo", "Si", "Si", "Si", "Si", "Si", "Si", "Si", "Si", "Mo", "Mo", "Mo", "Mo"], "cartesian_positions_angstrom": [[-5.514, 5.562, -14.025], [-3.587, 2.858, -13.971], [-7.408, 8.215, -13.844], [0.912, 3.702, -13.823], [-3.496, 6.864, -13.188], [-7.92, 5.86, -12.984], [-1.65, 4.198, -12.93], [0.305, 1.376, -12.84], [-4.03, 4.609, -12.24], [-5.856, 7.171, -12.076], [-7.856, 9.832, -11.774], [-2.28, 1.98, -11.713], [-6.319, 4.785, -11.355], [-2.261, 6.104, -11.267], [-0.04, 3.261, -11.176], [-8.134, 7.365, -11.065], [-3.879, 5.48, -9.684], [-5.132, 6.371, -9.591], [-2.507, 2.662, -9.535], [-2.52, 6.259, -9.514], [-6.39, 5.518, -9.551], [-0.007, 2.623, -9.493], [-7.679, 9.935, -9.514], [-7.749, 6.363, -9.518], [-8.9, 9.101, -9.501], [-1.306, 1.843, -9.453], [-1.194, 5.494, -9.448], [-6.428, 9.172, -9.383], [-3.84, 4.52, -8.367], [-2.559, 3.652, -8.359], [-5.092, 7.242, -8.361], [-5.103, 3.643, -8.338], [-1.255, 4.492, -8.306], [-6.391, 4.539, -8.308], [1.266, 4.482, -8.288], [-6.394, 8.132, -8.301], [-0.004, 0.03, -8.297], [-0.004, 3.592, -8.266], [-8.938, 8.134, -8.282], [-7.673, 7.245, -8.26], [-3.829, 5.428, -7.067], [-2.549, 6.332, -7.033], [-2.557, 2.72, -7.031], [-5.105, 6.33, -7.038], [-1.277, 5.436, -7.018], [-6.373, 5.418, -7.034], [-7.662, 9.949, -7.01], [-0.005, 2.7, -6.997], [-1.293, 1.811, -7.002], [-7.662, 6.329, -7.0], [1.281, 1.818, -7.003], [-6.384, 9.046, -7.0], [-3.828, 4.519, -5.762], [-5.108, 3.618, -5.757], [-2.557, 3.621, -5.756], [-5.1, 7.223, -5.759], [-1.277, 4.522, -5.745], [-1.283, 0.901, -5.738], [-0.008, 3.616, -5.736], [-6.383, 4.522, -5.744], [-6.386, 8.131, -5.744], [0.001, 0.006, -5.738], [-8.94, 8.132, -5.74], [-7.661, 7.226, -5.733], [-3.83, 5.418, -4.48], [-2.552, 6.321, -4.473], [-2.557, 2.712, -4.471], [-1.279, 5.423, -4.469], [-5.109, 6.316, -4.473], [-1.281, 1.81, -4.468], [-6.386, 5.415, -4.47], [-0.002, 2.714, -4.464], [-7.661, 9.938, -4.467], [-6.377, 9.034, -4.467], [1.278, 1.81, -4.466], [-7.659, 6.326, -4.464], [-6.387, 8.13, -3.194], [-3.832, 4.517, -3.194], [-6.387, 4.517, -3.194], [-1.278, 4.517, -3.194], [-8.942, 8.13, -3.194], [-1.278, 0.903, -3.194], [-7.665, 7.227, -3.194], [-5.11, 3.613, -3.194], [-5.11, 7.227, -3.194], [-2.555, 3.613, -3.194], [-10.22, 7.227, -3.194], [0.0, 3.613, -3.194], [-7.665, 6.323, -1.916], [-2.555, 6.323, -1.916], [-5.11, 6.323, -1.916], [-2.555, 2.71, -1.916], [-7.665, 9.936, -1.916], [0.0, 2.71, -1.916], [-6.387, 9.033, -1.916], [-3.832, 5.42, -1.916], [-6.387, 5.42, -1.916], [-1.278, 5.42, -1.916], [1.278, 1.807, -1.916], [-1.278, 1.807, -1.916], [-6.387, 8.13, -0.639], [-3.832, 4.517, -0.639], [-6.387, 4.517, -0.639], [-1.278, 4.517, -0.639], [-8.942, 8.13, -0.639], [-1.278, 0.903, -0.639], [-7.665, 7.227, -0.639], [-5.11, 3.613, -0.639], [-5.11, 7.227, -0.639], [-2.555, 3.613, -0.639], [0.0, 0.0, -0.639], [0.0, 3.613, -0.639], [-7.665, 6.323, 0.639], [-2.555, 6.323, 0.639], [-5.11, 6.323, 0.639], [-2.555, 2.71, 0.639], [-7.665, 9.936, 0.639], [0.0, 2.71, 0.639], [-6.387, 9.033, 0.639], [-3.832, 5.42, 0.639], [-6.387, 5.42, 0.639], [-1.278, 5.42, 0.639], [-8.942, 9.033, 0.639], [-1.278, 1.807, 0.639], [-6.387, 8.13, 1.916], [-3.832, 4.517, 1.916], [-6.387, 4.517, 1.916], [-1.278, 4.517, 1.916], [-8.942, 8.13, 1.916], [-1.278, 0.903, 1.916], [-7.665, 7.227, 1.916], [-5.11, 3.613, 1.916], [-5.11, 7.227, 1.916], [-2.555, 3.613, 1.916], [-10.22, 7.227, 1.916], [0.0, 3.613, 1.916], [-7.665, 6.323, 3.194], [-2.555, 6.323, 3.194], [-5.11, 6.323, 3.194], [-2.555, 2.71, 3.194], [-7.665, 9.936, 3.194], [0.0, 2.71, 3.194], [-6.387, 9.033, 3.194], [-3.832, 5.42, 3.194], [-6.387, 5.42, 3.194], [-1.278, 5.42, 3.194], [1.278, 1.807, 3.194], [-1.278, 1.807, 3.194], [-3.828, 4.519, 4.46], [-6.398, 8.124, 4.469], [-5.108, 3.619, 4.467], [-8.948, 8.123, 4.47], [-2.557, 3.612, 4.468], [-5.115, 7.227, 4.469], [-0.004, -0.007, 4.469], [-7.671, 7.214, 4.477], [-6.39, 4.516, 4.47], [-1.278, 4.512, 4.472], [-1.278, 0.897, 4.471], [-0.001, 3.61, 4.473], [-2.555, 6.329, 5.735], [-7.673, 9.928, 5.743], [-2.554, 2.712, 5.744], [-3.832, 5.421, 5.736], [-5.118, 6.316, 5.74], [-7.677, 6.307, 5.752], [-1.278, 5.424, 5.746], [-6.399, 9.019, 5.754], [1.271, 1.799, 5.751], [-6.399, 5.417, 5.75], [-0.006, 2.708, 5.755], [-1.28, 1.801, 5.756], [-0.01, -0.008, 7.003], [-5.13, 7.22, 7.006], [-5.11, 3.63, 7.012], [-2.557, 3.623, 7.019], [-3.83, 4.535, 7.002], [-7.682, 7.206, 7.036], [-1.28, 4.523, 7.026], [-0.004, 3.612, 7.04], [-6.402, 8.108, 7.022], [-8.957, 8.116, 7.017], [-3.848, 8.124, 7.03], [-1.287, 0.899, 7.037], [-1.275, 5.46, 8.277], [-2.542, 6.353, 8.282], [-3.834, 5.456, 8.294], [-7.67, 9.875, 8.296], [-2.554, 2.723, 8.308], [-6.391, 8.997, 8.335], [-5.139, 6.296, 8.306], [-6.415, 5.414, 8.326], [1.262, 1.791, 8.327], [-7.677, 6.291, 8.326], [-0.008, 2.696, 8.334], [-1.272, 1.81, 8.357], [0.002, 0.077, 9.341], [-5.146, 7.313, 9.417], [-2.608, 3.733, 9.514], [0.018, 3.65, 9.56], [-8.973, 8.073, 9.529], [-3.844, 4.619, 9.532], [-1.238, 4.522, 9.57], [-5.074, 3.728, 9.528], [1.32, 4.422, 9.573], [-6.39, 8.073, 9.585], [-7.697, 7.236, 9.633], [-3.888, 8.036, 9.661], [-1.15, 5.95, 10.933], [-3.531, 6.32, 11.437], [-5.428, 9.055, 11.404], [0.199, 1.1, 11.441], [-1.694, 3.657, 11.614], [-7.909, 9.537, 12.251], [-6.111, 6.765, 12.365], [0.435, 4.91, 12.514], [-4.188, 4.137, 12.505], [-8.461, 7.202, 13.213], [-4.026, 8.1, 13.27], [-0.144, 2.632, 13.385], [-2.113, 5.351, 13.463], [-6.46, 8.488, 14.368], [1.86, 3.925, 14.391], [-2.65, 3.041, 14.419], [-4.542, 5.779, 14.4], [-7.001, 6.171, 15.308], [-8.871, 8.821, 15.311], [-0.597, 4.324, 15.367], [-2.55, 7.09, 15.362], [-5.034, 7.466, 16.306], [-6.901, 10.126, 16.315], [-1.159, 1.999, 16.302], [-3.11, 4.743, 16.331], [-7.456, 7.815, 17.358], [0.873, 3.294, 17.29], [-1.081, 6.032, 17.297], [-5.569, 5.137, 17.342], [-5.435, 9.112, 18.341], [0.337, 0.973, 18.275], [-1.603, 3.703, 18.261], [-3.545, 6.433, 18.295], [-6.018, 6.782, 19.315], [-7.912, 9.49, 19.288], [0.386, 4.984, 19.199], [-4.116, 4.102, 19.236], [-8.452, 7.168, 20.387], [-0.109, 2.656, 20.156], [-2.093, 5.398, 20.178], [-4.018, 8.078, 20.351]]}}, {"contact_face": "(101)", "contact_strains_percent": [4.5, -2.0], "area_angstrom2": 55.4, "formula": "B90Mo20N90Si35", "electron_barrier_eV": 2.74, "hole_barrier_eV": 3.04, "interface_energy_J_per_m2": 4.69, "k_mesh": [6, 2, 1], "largest_force_eV_per_angstrom": 0.242, "relaxation_settled": true, "thickest_mixed_layer_angstrom": 0.0, "contact_atoms": 55, "contact_atoms_over_3.6_angstrom_from_the_semiconductors": 37, "structure_from_the_learned_potential": {"lattice_angstrom": [[2.555, 3.613, 0.0], [-10.22, 7.227, 0.0], [0.906, -2.918, 33.609]], "species": ["Mo", "Mo", "Mo", "Mo", "Si", "Si", "Si", "Si", "Si", "Si", "Si", "Si", "Mo", "Mo", "Mo", "Mo", "Si", "N", "B", "N", "N", "N", "N", "N", "B", "B", "B", "B", "B", "N", "N", "B", "B", "B", "N", "N", "B", "B", "N", "N", "B", "N", "N", "N", "B", "N", "B", "N", "N", "B", "B", "B", "B", "B", "N", "B", "B", "B", "N", "N", "B", "B", "N", "N", "N", "N", "B", "B", "N", "N", "N", "B", "B", "B", "B", "N", "N", "N", "N", "N", "N", "N", "N", "B", "B", "B", "B", "B", "B", "N", "N", "N", "N", "N", "N", "B", "B", "B", "B", "B", "B", "N", "N", "N", "N", "N", "N", "B", "B", "B", "B", "B", "B", "N", "N", "N", "N", "N", "N", "B", "B", "B", "B", "B", "B", "N", "N", "N", "N", "N", "N", "B", "B", "B", "B", "B", "B", "N", "N", "N", "N", "N", "N", "B", "B", "B", "B", "B", "B", "B", "N", "N", "B", "N", "B", "B", "N", "N", "B", "B", "N", "N", "B", "N", "B", "N", "B", "B", "B", "N", "B", "N", "N", "B", "N", "B", "N", "N", "B", "B", "N", "B", "N", "B", "N", "B", "N", "N", "B", "B", "B", "B", "N", "B", "N", "N", "N", "Si", "Si", "Mo", "Mo", "Mo", "Mo", "Si", "Si", "Si", "Si", "Si", "Si", "Si", "Si", "Mo", "Mo", "Mo", "Mo", "Si", "Si", "Si", "Si", "Si", "Si", "Si", "Si", "Mo", "Mo", "Mo", "Mo", "Si", "Si", "Si", "Si", "Si", "Si", "Si", "Si"], "cartesian_positions_angstrom": [[2.236, 3.183, -14.433], [-4.13, 4.965, -14.378], [-7.318, 5.868, -14.369], [-0.94, 4.073, -14.35], [-6.752, 8.222, -13.446], [0.21, 1.956, -13.368], [-3.566, 7.234, -13.296], [-3.003, 2.789, -13.284], [-8.924, 7.014, -12.577], [-5.544, 5.888, -12.399], [0.806, 4.266, -12.33], [-2.403, 5.03, -12.28], [-8.162, 9.265, -11.613], [-4.456, 3.805, -11.444], [-1.13, 2.937, -11.437], [-5.081, 8.218, -11.37], [-7.234, 7.155, -11.008], [-2.539, 2.657, -9.6], [-3.83, 5.495, -9.585], [-2.522, 6.301, -9.586], [-5.09, 6.349, -9.554], [-7.681, 9.882, -9.533], [-0.044, 2.633, -9.523], [-7.636, 6.236, -9.531], [-6.428, 9.056, -9.501], [-6.319, 5.441, -9.479], [1.268, 1.863, -9.468], [-1.271, 5.557, -9.41], [-1.291, 1.882, -9.367], [-1.275, 4.495, -8.331], [-3.825, 4.51, -8.32], [-2.559, 3.632, -8.315], [-0.008, -0.018, -8.323], [-0.013, 3.594, -8.306], [1.258, 4.457, -8.311], [-8.95, 8.082, -8.306], [-5.088, 3.615, -8.298], [-5.094, 7.224, -8.287], [-6.356, 4.491, -8.287], [-6.394, 8.099, -8.285], [-7.666, 7.22, -8.248], [-2.554, 2.704, -7.033], [-2.541, 6.319, -7.03], [-0.006, 2.688, -7.026], [-3.824, 5.42, -7.013], [-7.673, 9.916, -7.026], [-1.274, 5.422, -6.998], [-5.099, 6.32, -7.012], [-7.668, 6.304, -7.013], [1.276, 1.784, -7.005], [-1.284, 1.795, -6.999], [-6.394, 9.021, -6.996], [-6.371, 5.416, -6.996], [-2.552, 3.616, -5.742], [-1.276, 4.515, -5.751], [-5.107, 3.611, -5.732], [-0.004, -0.007, -5.743], [-0.001, 3.608, -5.739], [-1.281, 0.903, -5.753], [-3.826, 4.515, -5.749], [-5.099, 7.222, -5.73], [-7.662, 7.221, -5.728], [-8.945, 8.123, -5.744], [-6.383, 8.123, -5.743], [-6.384, 4.518, -5.744], [-2.556, 2.709, -4.475], [-1.277, 5.419, -4.462], [-1.279, 1.804, -4.463], [-2.551, 6.32, -4.464], [-7.666, 9.932, -4.472], [-0.003, 2.705, -4.469], [-6.384, 5.419, -4.461], [-3.828, 5.42, -4.461], [1.277, 1.803, -4.458], [-6.384, 9.031, -4.461], [-7.664, 6.322, -4.465], [-5.107, 6.32, -4.466], [-6.387, 8.13, -3.194], [-3.832, 4.517, -3.194], [-6.387, 4.517, -3.194], [-1.278, 4.517, -3.194], [-8.942, 8.13, -3.194], [-1.278, 0.903, -3.194], [-7.665, 7.227, -3.194], [-5.11, 3.613, -3.194], [-5.11, 7.227, -3.194], [-2.555, 3.613, -3.194], [-10.22, 7.227, -3.194], [0.0, 3.613, -3.194], [-7.665, 6.323, -1.916], [-2.555, 6.323, -1.916], [-5.11, 6.323, -1.916], [-2.555, 2.71, -1.916], [-7.665, 9.936, -1.916], [0.0, 2.71, -1.916], [-6.387, 9.033, -1.916], [-3.832, 5.42, -1.916], [-6.387, 5.42, -1.916], [-1.278, 5.42, -1.916], [1.278, 1.807, -1.916], [-1.278, 1.807, -1.916], [-6.387, 8.13, -0.639], [-3.832, 4.517, -0.639], [-6.387, 4.517, -0.639], [-1.278, 4.517, -0.639], [-8.942, 8.13, -0.639], [-1.278, 0.903, -0.639], [-7.665, 7.227, -0.639], [-5.11, 3.613, -0.639], [-5.11, 7.227, -0.639], [-2.555, 3.613, -0.639], [0.0, 0.0, -0.639], [0.0, 3.613, -0.639], [-7.665, 6.323, 0.639], [-2.555, 6.323, 0.639], [-5.11, 6.323, 0.639], [-2.555, 2.71, 0.639], [-7.665, 9.936, 0.639], [0.0, 2.71, 0.639], [-6.387, 9.033, 0.639], [-3.832, 5.42, 0.639], [-6.387, 5.42, 0.639], [-1.278, 5.42, 0.639], [-8.942, 9.033, 0.639], [-1.278, 1.807, 0.639], [-6.387, 8.13, 1.916], [-3.832, 4.517, 1.916], [-6.387, 4.517, 1.916], [-1.278, 4.517, 1.916], [-8.942, 8.13, 1.916], [-1.278, 0.903, 1.916], [-7.665, 7.227, 1.916], [-5.11, 3.613, 1.916], [-5.11, 7.227, 1.916], [-2.555, 3.613, 1.916], [-10.22, 7.227, 1.916], [0.0, 3.613, 1.916], [-7.665, 6.323, 3.194], [-2.555, 6.323, 3.194], [-5.11, 6.323, 3.194], [-2.555, 2.71, 3.194], [-7.665, 9.936, 3.194], [0.0, 2.71, 3.194], [-6.387, 9.033, 3.194], [-3.832, 5.42, 3.194], [-6.387, 5.42, 3.194], [-1.278, 5.42, 3.194], [1.278, 1.807, 3.194], [-1.278, 1.807, 3.194], [-2.555, 3.61, 4.454], [-8.937, 8.121, 4.462], [1.273, 4.506, 4.469], [-0.001, -0.003, 4.461], [-1.284, 4.516, 4.469], [-7.66, 7.225, 4.456], [-0.007, 3.607, 4.458], [-6.384, 8.128, 4.476], [-6.383, 4.518, 4.483], [-5.105, 3.613, 4.468], [-5.103, 7.228, 4.466], [-3.833, 4.519, 4.477], [-2.564, 2.7, 5.721], [-6.386, 9.046, 5.715], [-0.005, 2.693, 5.729], [1.281, 1.801, 5.723], [-7.659, 9.935, 5.745], [-1.279, 5.412, 5.73], [-1.282, 1.787, 5.739], [-6.376, 5.428, 5.737], [-7.654, 6.323, 5.753], [-3.83, 5.427, 5.74], [-2.556, 6.33, 5.761], [-5.105, 6.331, 5.76], [-2.558, 3.601, 6.973], [-8.921, 8.1, 7.009], [0.001, 3.577, 7.016], [-1.284, 4.464, 7.021], [1.268, 4.458, 7.04], [-7.659, 7.244, 7.015], [-10.214, 7.219, 7.032], [-6.376, 8.113, 7.061], [-5.104, 7.24, 7.04], [-3.838, 4.497, 7.056], [-5.112, 3.627, 7.064], [-6.397, 4.516, 7.09], [-6.371, 9.208, 8.081], [-2.581, 2.655, 8.154], [0.005, 2.608, 8.175], [-1.32, 5.44, 8.188], [-6.395, 5.567, 8.187], [-3.814, 5.52, 8.215], [-8.883, 9.008, 8.253], [-2.558, 6.264, 8.255], [-1.311, 1.778, 8.276], [-7.61, 9.905, 8.298], [-5.112, 6.283, 8.302], [-7.679, 6.327, 8.334], [-2.828, 3.178, 9.83], [0.174, 2.329, 9.916], [-8.885, 7.337, 10.212], [-2.35, 5.532, 10.407], [-5.548, 6.399, 10.435], [0.822, 4.677, 10.675], [-5.013, 8.744, 11.28], [-4.513, 4.324, 11.322], [-8.098, 9.631, 11.355], [-1.212, 3.438, 11.555], [-7.053, 7.432, 12.191], [-3.872, 6.571, 12.291], [0.004, 1.112, 12.424], [-0.705, 5.706, 12.427], [-2.696, 4.387, 13.38], [-5.872, 5.264, 13.358], [-6.488, 9.78, 13.306], [0.534, 3.438, 13.429], [-2.167, 6.725, 14.349], [-5.328, 7.607, 14.297], [-8.486, 8.495, 14.314], [-1.495, 2.18, 14.38], [-4.154, 5.402, 15.311], [-7.323, 6.288, 15.278], [2.27, 3.573, 15.318], [-0.945, 4.491, 15.336], [-2.96, 3.208, 16.305], [-3.594, 7.719, 16.301], [-6.781, 8.627, 16.269], [0.244, 2.294, 16.31], [-2.402, 5.531, 17.3], [-5.605, 6.444, 17.266], [-8.81, 7.359, 17.276], [0.782, 4.634, 17.313], [-4.385, 4.22, 18.262], [-5.062, 8.762, 18.219], [-8.261, 9.67, 18.273], [-1.216, 3.326, 18.285]]}, "structure_relaxed_in_r2scan": {"lattice_angstrom": [[2.555, 3.613, 0.0], [-10.22, 7.227, 0.0], [1.017, -2.908, 33.679]], "species": ["Mo", "Mo", "Mo", "Mo", "Si", "Si", "Si", "Si", "Si", "Si", "Si", "Si", "Mo", "Mo", "Mo", "Mo", "Si", "N", "B", "N", "N", "N", "N", "N", "B", "B", "B", "B", "B", "N", "N", "B", "B", "B", "N", "N", "B", "B", "N", "N", "B", "N", "N", "N", "B", "N", "B", "N", "N", "B", "B", "B", "B", "B", "N", "B", "B", "B", "N", "N", "B", "B", "N", "N", "N", "N", "B", "B", "N", "N", "N", "B", "B", "B", "B", "N", "N", "N", "N", "N", "N", "N", "N", "B", "B", "B", "B", "B", "B", "N", "N", "N", "N", "N", "N", "B", "B", "B", "B", "B", "B", "N", "N", "N", "N", "N", "N", "B", "B", "B", "B", "B", "B", "N", "N", "N", "N", "N", "N", "B", "B", "B", "B", "B", "B", "N", "N", "N", "N", "N", "N", "B", "B", "B", "B", "B", "B", "N", "N", "N", "N", "N", "N", "B", "B", "B", "B", "B", "B", "B", "N", "N", "B", "N", "B", "B", "N", "N", "B", "B", "N", "N", "B", "N", "B", "N", "B", "B", "B", "N", "B", "N", "N", "B", "N", "B", "N", "N", "B", "B", "N", "B", "N", "B", "N", "B", "N", "N", "B", "B", "B", "B", "N", "B", "N", "N", "N", "Si", "Si", "Mo", "Mo", "Mo", "Mo", "Si", "Si", "Si", "Si", "Si", "Si", "Si", "Si", "Mo", "Mo", "Mo", "Mo", "Si", "Si", "Si", "Si", "Si", "Si", "Si", "Si", "Mo", "Mo", "Mo", "Mo", "Si", "Si", "Si", "Si", "Si", "Si", "Si", "Si"], "cartesian_positions_angstrom": [[2.116, 3.232, -14.493], [-4.272, 5.023, -14.43], [-7.45, 5.915, -14.398], [-1.072, 4.118, -14.397], [-6.893, 8.276, -13.51], [0.1, 2.001, -13.413], [-3.706, 7.308, -13.363], [-3.14, 2.835, -13.293], [-9.043, 7.087, -12.621], [-5.656, 5.971, -12.464], [0.676, 4.332, -12.391], [-2.57, 5.057, -12.264], [-8.258, 9.347, -11.652], [-4.669, 3.883, -11.454], [-1.225, 2.982, -11.47], [-5.166, 8.269, -11.358], [-7.366, 7.236, -11.027], [-2.523, 2.67, -9.565], [-3.822, 5.552, -9.644], [-2.507, 6.342, -9.587], [-5.09, 6.404, -9.586], [-7.692, 9.896, -9.53], [-0.05, 2.632, -9.542], [-7.645, 6.233, -9.56], [-6.454, 9.079, -9.503], [-6.287, 5.453, -9.529], [1.269, 1.853, -9.502], [-1.266, 5.587, -9.432], [-1.289, 1.89, -9.364], [-1.271, 4.524, -8.342], [-3.817, 4.553, -8.353], [-2.557, 3.658, -8.34], [-0.009, -0.016, -8.337], [-0.016, 3.602, -8.33], [1.262, 4.467, -8.305], [-8.947, 8.088, -8.306], [-5.082, 3.643, -8.324], [-5.086, 7.245, -8.317], [-6.353, 4.531, -8.3], [-6.395, 8.115, -8.291], [-7.667, 7.22, -8.259], [-2.551, 2.727, -7.027], [-2.533, 6.34, -7.025], [-0.01, 2.699, -7.028], [-3.817, 5.442, -7.048], [-7.671, 9.925, -7.017], [-1.268, 5.438, -7.017], [-5.097, 6.338, -7.018], [-7.667, 6.317, -7.011], [1.273, 1.798, -7.026], [-1.287, 1.808, -7.011], [-6.396, 9.03, -7.01], [-6.369, 5.433, -7.018], [-2.555, 3.619, -5.747], [-1.274, 4.519, -5.754], [-5.102, 3.62, -5.744], [-0.006, -0.008, -5.747], [-0.002, 3.606, -5.75], [-1.285, 0.904, -5.75], [-3.824, 4.528, -5.758], [-5.099, 7.229, -5.742], [-7.667, 7.226, -5.735], [-8.948, 8.13, -5.748], [-6.387, 8.128, -5.742], [-6.379, 4.527, -5.743], [-2.557, 2.711, -4.469], [-1.276, 5.42, -4.471], [-1.28, 1.808, -4.468], [-2.55, 6.323, -4.467], [-7.666, 9.933, -4.467], [-0.004, 2.71, -4.47], [-6.383, 5.424, -4.466], [-3.828, 5.422, -4.473], [1.273, 1.807, -4.467], [-6.387, 9.032, -4.466], [-7.665, 6.323, -4.467], [-5.104, 6.323, -4.466], [-6.387, 8.13, -3.194], [-3.832, 4.517, -3.194], [-6.387, 4.517, -3.194], [-1.278, 4.517, -3.194], [-8.942, 8.13, -3.194], [-1.278, 0.903, -3.194], [-7.665, 7.227, -3.194], [-5.11, 3.613, -3.194], [-5.11, 7.227, -3.194], [-2.555, 3.613, -3.194], [-10.22, 7.227, -3.194], [0.0, 3.613, -3.194], [-7.665, 6.323, -1.916], [-2.555, 6.323, -1.916], [-5.11, 6.323, -1.916], [-2.555, 2.71, -1.916], [-7.665, 9.936, -1.916], [0.0, 2.71, -1.916], [-6.387, 9.033, -1.916], [-3.832, 5.42, -1.916], [-6.387, 5.42, -1.916], [-1.278, 5.42, -1.916], [1.278, 1.807, -1.916], [-1.278, 1.807, -1.916], [-6.387, 8.13, -0.639], [-3.832, 4.517, -0.639], [-6.387, 4.517, -0.639], [-1.278, 4.517, -0.639], [-8.942, 8.13, -0.639], [-1.278, 0.903, -0.639], [-7.665, 7.227, -0.639], [-5.11, 3.613, -0.639], [-5.11, 7.227, -0.639], [-2.555, 3.613, -0.639], [0.0, 0.0, -0.639], [0.0, 3.613, -0.639], [-7.665, 6.323, 0.639], [-2.555, 6.323, 0.639], [-5.11, 6.323, 0.639], [-2.555, 2.71, 0.639], [-7.665, 9.936, 0.639], [0.0, 2.71, 0.639], [-6.387, 9.033, 0.639], [-3.832, 5.42, 0.639], [-6.387, 5.42, 0.639], [-1.278, 5.42, 0.639], [-8.942, 9.033, 0.639], [-1.278, 1.807, 0.639], [-6.387, 8.13, 1.916], [-3.832, 4.517, 1.916], [-6.387, 4.517, 1.916], [-1.278, 4.517, 1.916], [-8.942, 8.13, 1.916], [-1.278, 0.903, 1.916], [-7.665, 7.227, 1.916], [-5.11, 3.613, 1.916], [-5.11, 7.227, 1.916], [-2.555, 3.613, 1.916], [-10.22, 7.227, 1.916], [0.0, 3.613, 1.916], [-7.665, 6.323, 3.194], [-2.555, 6.323, 3.194], [-5.11, 6.323, 3.194], [-2.555, 2.71, 3.194], [-7.665, 9.936, 3.194], [0.0, 2.71, 3.194], [-6.387, 9.033, 3.194], [-3.832, 5.42, 3.194], [-6.387, 5.42, 3.194], [-1.278, 5.42, 3.194], [1.278, 1.807, 3.194], [-1.278, 1.807, 3.194], [-2.551, 3.61, 4.46], [-8.942, 8.126, 4.463], [1.28, 4.508, 4.467], [-0.001, -0.001, 4.469], [-1.281, 4.516, 4.465], [-7.669, 7.229, 4.467], [-0.003, 3.612, 4.466], [-6.385, 8.124, 4.468], [-6.39, 4.514, 4.477], [-5.104, 3.614, 4.482], [-5.109, 7.225, 4.475], [-3.829, 4.516, 4.473], [-2.556, 2.71, 5.718], [-6.388, 9.043, 5.72], [0.004, 2.71, 5.732], [1.277, 1.809, 5.734], [-7.662, 9.932, 5.74], [-1.278, 5.426, 5.735], [-1.273, 1.805, 5.741], [-6.388, 5.426, 5.738], [-7.66, 6.324, 5.743], [-3.824, 5.428, 5.754], [-2.556, 6.336, 5.761], [-5.11, 6.326, 5.762], [-2.556, 3.621, 6.978], [-8.93, 8.116, 7.007], [0.006, 3.622, 7.021], [-1.283, 4.496, 7.008], [1.281, 4.492, 7.027], [-7.672, 7.25, 7.03], [-10.214, 7.232, 7.047], [-6.373, 8.111, 7.044], [-5.106, 7.229, 7.061], [-3.829, 4.517, 7.037], [-5.096, 3.642, 7.08], [-6.399, 4.511, 7.068], [-6.378, 9.199, 8.088], [-2.571, 2.684, 8.161], [0.013, 2.67, 8.174], [-1.323, 5.458, 8.21], [-6.412, 5.573, 8.129], [-3.789, 5.5, 8.258], [-8.889, 9.03, 8.252], [-2.558, 6.303, 8.253], [-1.288, 1.833, 8.261], [-7.61, 9.899, 8.287], [-5.127, 6.262, 8.329], [-7.676, 6.314, 8.303], [-2.892, 3.26, 9.803], [0.114, 2.255, 9.903], [-8.975, 7.341, 10.295], [-2.41, 5.55, 10.384], [-5.471, 6.435, 10.46], [0.709, 4.663, 10.634], [-5.04, 8.796, 11.323], [-4.528, 4.333, 11.43], [-8.176, 9.623, 11.384], [-1.269, 3.404, 11.562], [-7.076, 7.469, 12.209], [-3.895, 6.612, 12.354], [-0.06, 1.147, 12.431], [-0.712, 5.692, 12.462], [-2.737, 4.43, 13.409], [-5.899, 5.305, 13.408], [-6.546, 9.825, 13.348], [0.499, 3.493, 13.44], [-2.185, 6.761, 14.378], [-5.371, 7.657, 14.329], [-8.533, 8.538, 14.345], [-1.518, 2.226, 14.416], [-4.174, 5.449, 15.339], [-7.361, 6.339, 15.303], [2.234, 3.621, 15.347], [-0.97, 4.533, 15.356], [-2.981, 3.264, 16.332], [-3.616, 7.777, 16.336], [-6.82, 8.686, 16.301], [0.216, 2.354, 16.344], [-2.424, 5.591, 17.328], [-5.625, 6.506, 17.294], [-8.85, 7.424, 17.301], [0.762, 4.694, 17.349], [-4.411, 4.276, 18.283], [-5.084, 8.817, 18.234], [-8.286, 9.726, 18.316], [-1.23, 3.374, 18.323]]}}, {"contact_face": "(101)", "contact_strains_percent": [4.8, -2.3], "area_angstrom2": 55.4, "formula": "B90Mo20N90Si36", "electron_barrier_eV": 2.87, "hole_barrier_eV": 2.91, "interface_energy_J_per_m2": 4.59, "rough_electron_barriers_at_the_semiconductors_upper_and_lower_faces_from_the_field_in_its_middle_eV": [2.56, 3.19], "k_mesh": [4, 4, 1], "largest_force_eV_per_angstrom": 0.194, "relaxation_settled": true, "thickest_mixed_layer_angstrom": 0.0, "contact_atoms": 56, "contact_atoms_over_3.6_angstrom_from_the_semiconductors": 36, "structure_from_the_learned_potential": {"lattice_angstrom": [[5.11, 3.613, 0.0], [-5.11, 7.227, 0.0], [-1.454, 1.026, 33.784]], "species": ["Si", "Si", "Si", "Si", "Si", "Si", "Si", "Si", "Mo", "Mo", "Mo", "Mo", "Si", "Si", "B", "N", "N", "B", "B", "N", "N", "N", "B", "B", "N", "B", "B", "N", "N", "N", "B", "B", "N", "B", "B", "N", "N", "B", "B", "N", "N", "B", "B", "B", "N", "N", "B", "N", "N", "B", "B", "N", "B", "N", "N", "B", "N", "N", "B", "B", "N", "B", "N", "N", "N", "N", "N", "N", "B", "B", "B", "B", "B", "B", "N", "N", "N", "N", "N", "N", "B", "B", "B", "B", "B", "B", "N", "N", "N", "N", "N", "N", "B", "B", "B", "B", "B", "B", "N", "N", "N", "N", "N", "N", "B", "B", "B", "B", "B", "B", "N", "N", "N", "N", "N", "N", "B", "B", "B", "B", "B", "B", "N", "N", "N", "N", "N", "N", "B", "B", "B", "B", "B", "B", "B", "N", "N", "N", "B", "B", "N", "B", "N", "B", "B", "N", "B", "B", "N", "B", "N", "N", "N", "N", "N", "B", "B", "B", "B", "B", "N", "N", "B", "B", "N", "B", "B", "N", "N", "N", "B", "B", "N", "N", "B", "N", "B", "N", "B", "N", "B", "N", "B", "B", "B", "N", "B", "N", "N", "N", "B", "B", "N", "N", "Si", "Si", "Mo", "Mo", "Mo", "Mo", "Si", "Si", "Si", "Si", "Si", "Si", "Si", "Si", "Mo", "Mo", "Mo", "Mo", "Si", "Si", "Si", "Si", "Si", "Si", "Si", "Si", "Mo", "Mo", "Mo", "Mo", "Si", "Si", "Si", "Si", "Si", "Si", "Si", "Si", "Mo", "Mo", "Mo", "Mo"], "cartesian_positions_angstrom": [[3.061, 6.483, -12.301], [-3.303, 7.382, -12.286], [0.515, 4.696, -12.27], [-0.76, 9.17, -12.252], [-2.035, 5.338, -11.348], [4.405, 4.393, -11.319], [0.775, 7.2, -11.308], [2.054, 2.861, -11.21], [-0.441, 3.277, -10.462], [0.821, 9.608, -10.357], [-1.599, 7.706, -10.352], [2.104, 5.181, -10.208], [1.121, 1.205, -9.845], [-0.394, 5.642, -9.714], [-2.574, 3.651, -8.408], [1.253, 8.128, -8.403], [-1.197, 4.467, -8.38], [-0.041, 7.324, -8.276], [-0.007, -0.006, -8.268], [3.797, 4.438, -8.29], [1.321, 4.454, -8.223], [-1.312, 8.122, -8.226], [0.055, 3.602, -8.193], [-2.56, 7.314, -8.198], [1.252, 0.905, -8.13], [2.578, 3.741, -8.024], [1.268, 9.006, -7.08], [2.562, 6.34, -7.081], [-2.56, 6.278, -7.068], [-0.001, 6.31, -7.054], [3.822, 5.425, -7.049], [-1.269, 5.422, -7.036], [-0.003, 9.907, -7.031], [-1.27, 9.038, -7.014], [1.294, 5.452, -7.012], [-0.006, 2.681, -7.002], [2.552, 2.681, -6.995], [1.257, 1.814, -6.946], [-2.555, 3.624, -5.771], [-1.272, 4.518, -5.772], [1.275, 8.121, -5.772], [0.0, 7.233, -5.746], [-2.554, 7.215, -5.734], [0.001, -0.012, -5.742], [-1.282, 8.119, -5.738], [3.833, 4.517, -5.748], [-0.002, 3.616, -5.732], [1.276, 4.528, -5.739], [1.276, 0.888, -5.716], [2.554, 3.626, -5.697], [-3.831, 5.414, -4.477], [2.554, 6.328, -4.492], [-1.277, 5.417, -4.469], [-2.551, 6.312, -4.481], [-0.006, 6.324, -4.48], [-1.278, 1.811, -4.468], [0.001, 2.71, -4.472], [-0.003, 9.928, -4.478], [-1.276, 9.027, -4.461], [1.275, 5.428, -4.464], [2.555, 2.705, -4.463], [1.278, 1.8, -4.455], [1.278, 8.13, -3.194], [1.278, 0.903, -3.194], [3.832, 4.517, -3.194], [-1.278, 4.517, -3.194], [-1.278, 8.13, -3.194], [1.278, 4.517, -3.194], [-2.555, 7.227, -3.194], [2.555, 3.613, -3.194], [0.0, 3.613, -3.194], [0.0, 7.227, -3.194], [-5.11, 7.227, -3.194], [-2.555, 3.613, -3.194], [-2.555, 6.323, -1.916], [2.555, 2.71, -1.916], [0.0, 2.71, -1.916], [0.0, 6.323, -1.916], [0.0, 9.936, -1.916], [2.555, 6.323, -1.916], [-1.278, 9.033, -1.916], [-1.278, 1.807, -1.916], [1.278, 5.42, -1.916], [-3.832, 5.42, -1.916], [1.278, 1.807, -1.916], [-1.278, 5.42, -1.916], [-1.278, 8.13, -0.639], [3.832, 4.517, -0.639], [1.278, 4.517, -0.639], [1.278, 8.13, -0.639], [1.278, 0.903, -0.639], [-1.278, 4.517, -0.639], [-5.11, 7.227, -0.639], [0.0, 3.613, -0.639], [-2.555, 3.613, -0.639], [-2.555, 7.227, -0.639], [2.555, 3.613, -0.639], [0.0, 7.227, -0.639], [0.0, 9.936, 0.639], [0.0, 2.71, 0.639], [2.555, 6.323, 0.639], [-2.555, 6.323, 0.639], [2.555, 2.71, 0.639], [0.0, 6.323, 0.639], [1.278, 1.807, 0.639], [1.278, 5.42, 0.639], [-1.278, 5.42, 0.639], [-1.278, 9.033, 0.639], [-1.278, 1.807, 0.639], [-3.832, 5.42, 0.639], [1.278, 0.903, 1.916], [1.278, 4.517, 1.916], [-1.278, 4.517, 1.916], [-1.278, 8.13, 1.916], [3.832, 4.517, 1.916], [1.278, 8.13, 1.916], [2.555, 3.613, 1.916], [-2.555, 3.613, 1.916], [0.0, 7.227, 1.916], [-5.11, 7.227, 1.916], [0.0, 3.613, 1.916], [-2.555, 7.227, 1.916], [2.555, 2.71, 3.194], [2.555, 6.323, 3.194], [0.0, 6.323, 3.194], [0.0, 9.936, 3.194], [0.0, 2.71, 3.194], [-2.555, 6.323, 3.194], [-1.278, 1.807, 3.194], [-1.278, 5.42, 3.194], [-3.832, 5.42, 3.194], [1.278, 1.807, 3.194], [1.278, 5.42, 3.194], [-1.278, 9.033, 3.194], [0.002, 7.224, 4.459], [1.273, 8.128, 4.467], [-1.273, 4.512, 4.473], [3.833, 4.514, 4.468], [0.001, 3.606, 4.463], [-0.001, -0.002, 4.464], [1.274, 0.9, 4.474], [-2.559, 7.225, 4.463], [1.275, 4.508, 4.477], [2.558, 3.612, 4.464], [-2.555, 3.614, 4.467], [-1.279, 8.122, 4.476], [-3.833, 5.418, 5.728], [-1.27, 1.806, 5.728], [-0.001, 6.32, 5.744], [-1.282, 5.416, 5.744], [-0.001, 9.932, 5.742], [0.003, 2.708, 5.738], [-2.56, 6.323, 5.75], [2.558, 6.317, 5.75], [2.553, 2.706, 5.752], [1.277, 1.808, 5.741], [-1.28, 9.034, 5.742], [1.281, 5.416, 5.75], [-0.002, 7.232, 6.98], [0.004, 3.617, 6.991], [3.832, 4.514, 7.005], [1.278, 8.128, 7.01], [-0.001, -0.0, 6.998], [-2.561, 7.227, 7.013], [-1.283, 4.512, 7.023], [-2.553, 3.604, 7.017], [2.56, 3.616, 7.012], [-1.286, 8.128, 7.031], [1.28, 0.907, 7.029], [1.285, 4.512, 7.047], [-1.282, 1.806, 8.253], [-3.834, 5.42, 8.261], [0.003, 2.688, 8.28], [-0.007, 9.896, 8.3], [-1.287, 9.038, 8.3], [-0.004, 6.283, 8.316], [1.286, 1.823, 8.312], [2.557, 6.301, 8.325], [-1.293, 5.404, 8.32], [-2.569, 6.295, 8.331], [1.294, 5.402, 8.348], [2.568, 2.705, 8.346], [-0.039, 7.353, 9.308], [-0.011, 3.672, 9.444], [0.027, 0.04, 9.478], [1.248, 8.073, 9.493], [-2.588, 7.318, 9.492], [3.878, 4.529, 9.512], [-3.842, 8.084, 9.512], [-1.262, 4.498, 9.537], [2.578, 3.709, 9.549], [-2.527, 3.63, 9.59], [-1.286, 8.071, 9.6], [1.27, 4.458, 9.64], [-0.706, 2.019, 10.936], [0.996, 8.714, 11.131], [-0.163, 4.504, 11.565], [-4.04, 7.49, 11.626], [-1.412, 9.108, 11.668], [2.338, 6.521, 11.864], [-0.091, 6.997, 12.512], [1.368, 2.639, 12.51], [-2.349, 5.295, 12.599], [3.745, 4.219, 12.63], [-2.391, 7.784, 13.544], [1.409, 5.025, 13.6], [0.155, 9.573, 13.594], [-1.073, 3.216, 13.613], [0.356, 1.161, 14.561], [-0.91, 5.667, 14.6], [2.897, 2.97, 14.616], [1.618, 7.511, 14.603], [-3.281, 6.31, 15.558], [0.553, 3.593, 15.578], [-0.728, 8.112, 15.565], [3.107, 5.4, 15.573], [-1.871, 4.292, 16.549], [1.961, 1.576, 16.544], [0.707, 6.111, 16.556], [4.533, 3.397, 16.546], [-0.388, 2.213, 17.546], [-1.665, 6.726, 17.537], [2.162, 4.022, 17.556], [0.891, 8.537, 17.542], [-4.021, 7.365, 18.526], [-0.201, 4.639, 18.533], [-1.485, 9.163, 18.525], [2.376, 6.465, 18.543], [-2.606, 5.352, 19.512], [1.231, 2.636, 19.528], [-0.054, 7.155, 19.508], [3.777, 4.442, 19.519], [-1.119, 3.246, 20.52], [-2.4, 7.767, 20.5], [1.403, 5.093, 20.5], [0.136, 9.584, 20.46]]}, "structure_relaxed_in_r2scan": {"lattice_angstrom": [[5.11, 3.613, 0.0], [-5.11, 7.227, 0.0], [-1.33, 0.863, 33.872]], "species": ["Si", "Si", "Si", "Si", "Si", "Si", "Si", "Si", "Mo", "Mo", "Mo", "Mo", "Si", "Si", "B", "N", "N", "B", "B", "N", "N", "N", "B", "B", "N", "B", "B", "N", "N", "N", "B", "B", "N", "B", "B", "N", "N", "B", "B", "N", "N", "B", "B", "B", "N", "N", "B", "N", "N", "B", "B", "N", "B", "N", "N", "B", "N", "N", "B", "B", "N", "B", "N", "N", "N", "N", "N", "N", "B", "B", "B", "B", "B", "B", "N", "N", "N", "N", "N", "N", "B", "B", "B", "B", "B", "B", "N", "N", "N", "N", "N", "N", "B", "B", "B", "B", "B", "B", "N", "N", "N", "N", "N", "N", "B", "B", "B", "B", "B", "B", "N", "N", "N", "N", "N", "N", "B", "B", "B", "B", "B", "B", "N", "N", "N", "N", "N", "N", "B", "B", "B", "B", "B", "B", "B", "N", "N", "N", "B", "B", "N", "B", "N", "B", "B", "N", "B", "B", "N", "B", "N", "N", "N", "N", "N", "B", "B", "B", "B", "B", "N", "N", "B", "B", "N", "B", "B", "N", "N", "N", "B", "B", "N", "N", "B", "N", "B", "N", "B", "N", "B", "N", "B", "B", "B", "N", "B", "N", "N", "N", "B", "B", "N", "N", "Si", "Si", "Mo", "Mo", "Mo", "Mo", "Si", "Si", "Si", "Si", "Si", "Si", "Si", "Si", "Mo", "Mo", "Mo", "Mo", "Si", "Si", "Si", "Si", "Si", "Si", "Si", "Si", "Mo", "Mo", "Mo", "Mo", "Si", "Si", "Si", "Si", "Si", "Si", "Si", "Si", "Mo", "Mo", "Mo", "Mo"], "cartesian_positions_angstrom": [[3.024, 6.425, -12.345], [-3.336, 7.339, -12.317], [0.484, 4.622, -12.321], [-0.795, 9.155, -12.248], [-2.05, 5.252, -11.355], [4.41, 4.345, -11.341], [0.805, 7.156, -11.295], [2.046, 2.787, -11.202], [-0.442, 3.205, -10.509], [0.841, 9.563, -10.347], [-1.591, 7.622, -10.343], [2.166, 5.116, -10.191], [1.071, 1.173, -9.833], [-0.41, 5.567, -9.712], [-2.591, 3.636, -8.415], [1.249, 8.136, -8.393], [-1.198, 4.463, -8.363], [-0.055, 7.354, -8.286], [-0.003, -0.0, -8.275], [3.796, 4.454, -8.284], [1.324, 4.482, -8.209], [-1.321, 8.149, -8.236], [0.072, 3.62, -8.221], [-2.559, 7.312, -8.209], [1.262, 0.912, -8.119], [2.578, 3.754, -8.034], [1.271, 9.015, -7.09], [2.556, 6.344, -7.07], [-2.549, 6.282, -7.061], [-0.012, 6.32, -7.055], [3.822, 5.437, -7.062], [-1.27, 5.413, -7.039], [-0.003, 9.92, -7.026], [-1.278, 9.055, -7.034], [1.284, 5.462, -7.022], [0.001, 2.699, -7.011], [2.55, 2.698, -6.994], [1.263, 1.823, -6.957], [-2.558, 3.619, -5.772], [-1.276, 4.514, -5.759], [1.274, 8.121, -5.767], [-0.003, 7.231, -5.755], [-2.553, 7.215, -5.743], [-0.004, -0.007, -5.745], [-1.278, 8.122, -5.747], [3.828, 4.523, -5.747], [-0.004, 3.619, -5.737], [1.276, 4.53, -5.734], [1.276, 0.894, -5.715], [2.556, 3.629, -5.708], [-3.834, 5.412, -4.485], [2.554, 6.326, -4.476], [-1.277, 5.419, -4.476], [-2.554, 6.312, -4.471], [-0.001, 6.323, -4.472], [-1.28, 1.808, -4.475], [-0.003, 2.709, -4.465], [-0.002, 9.928, -4.469], [-1.275, 9.024, -4.473], [1.277, 5.424, -4.469], [2.556, 2.705, -4.458], [1.276, 1.8, -4.46], [1.278, 8.13, -3.194], [1.278, 0.903, -3.194], [3.832, 4.517, -3.194], [-1.278, 4.517, -3.194], [-1.278, 8.13, -3.194], [1.278, 4.517, -3.194], [-2.555, 7.227, -3.194], [2.555, 3.613, -3.194], [0.0, 3.613, -3.194], [0.0, 7.227, -3.194], [-5.11, 7.227, -3.194], [-2.555, 3.613, -3.194], [-2.555, 6.323, -1.916], [2.555, 2.71, -1.916], [0.0, 2.71, -1.916], [0.0, 6.323, -1.916], [0.0, 9.936, -1.916], [2.555, 6.323, -1.916], [-1.278, 9.033, -1.916], [-1.278, 1.807, -1.916], [1.278, 5.42, -1.916], [-3.832, 5.42, -1.916], [1.278, 1.807, -1.916], [-1.278, 5.42, -1.916], [-1.278, 8.13, -0.639], [3.832, 4.517, -0.639], [1.278, 4.517, -0.639], [1.278, 8.13, -0.639], [1.278, 0.903, -0.639], [-1.278, 4.517, -0.639], [-5.11, 7.227, -0.639], [0.0, 3.613, -0.639], [-2.555, 3.613, -0.639], [-2.555, 7.227, -0.639], [2.555, 3.613, -0.639], [0.0, 7.227, -0.639], [0.0, 9.936, 0.639], [0.0, 2.71, 0.639], [2.555, 6.323, 0.639], [-2.555, 6.323, 0.639], [2.555, 2.71, 0.639], [0.0, 6.323, 0.639], [1.278, 1.807, 0.639], [1.278, 5.42, 0.639], [-1.278, 5.42, 0.639], [-1.278, 9.033, 0.639], [-1.278, 1.807, 0.639], [-3.832, 5.42, 0.639], [1.278, 0.903, 1.916], [1.278, 4.517, 1.916], [-1.278, 4.517, 1.916], [-1.278, 8.13, 1.916], [3.832, 4.517, 1.916], [1.278, 8.13, 1.916], [2.555, 3.613, 1.916], [-2.555, 3.613, 1.916], [0.0, 7.227, 1.916], [-5.11, 7.227, 1.916], [0.0, 3.613, 1.916], [-2.555, 7.227, 1.916], [2.555, 2.71, 3.194], [2.555, 6.323, 3.194], [0.0, 6.323, 3.194], [0.0, 9.936, 3.194], [0.0, 2.71, 3.194], [-2.555, 6.323, 3.194], [-1.278, 1.807, 3.194], [-1.278, 5.42, 3.194], [-3.832, 5.42, 3.194], [1.278, 1.807, 3.194], [1.278, 5.42, 3.194], [-1.278, 9.033, 3.194], [0.001, 7.224, 4.464], [1.277, 8.127, 4.466], [-1.279, 4.513, 4.47], [3.835, 4.513, 4.465], [0.0, 3.611, 4.469], [0.001, -0.006, 4.471], [1.278, 0.899, 4.473], [-2.553, 7.223, 4.473], [1.277, 4.514, 4.472], [2.555, 3.615, 4.465], [-2.556, 3.608, 4.471], [-1.275, 8.126, 4.472], [-3.827, 5.411, 5.742], [-1.273, 1.801, 5.736], [-0.0, 6.32, 5.742], [-1.279, 5.411, 5.752], [0.005, 9.93, 5.751], [0.003, 2.704, 5.741], [-2.554, 6.317, 5.752], [2.558, 6.314, 5.75], [2.558, 2.709, 5.75], [1.281, 1.801, 5.752], [-1.276, 9.032, 5.746], [1.28, 5.418, 5.75], [0.001, 7.225, 6.992], [0.006, 3.613, 7.014], [3.837, 4.507, 7.007], [1.282, 8.114, 7.008], [0.011, -0.003, 7.022], [-2.552, 7.217, 7.036], [-1.274, 4.505, 7.02], [-2.545, 3.601, 7.034], [2.558, 3.622, 7.006], [-1.278, 8.128, 7.027], [1.292, 0.9, 7.032], [1.285, 4.516, 7.035], [-1.267, 1.812, 8.264], [-3.823, 5.418, 8.274], [0.007, 2.693, 8.283], [0.008, 9.905, 8.307], [-1.267, 9.039, 8.328], [-0.0, 6.291, 8.302], [1.279, 1.822, 8.338], [2.572, 6.302, 8.32], [-1.286, 5.402, 8.341], [-2.559, 6.295, 8.331], [1.296, 5.43, 8.344], [2.571, 2.717, 8.346], [-0.036, 7.354, 9.303], [-0.016, 3.655, 9.494], [0.056, 0.025, 9.509], [1.247, 8.054, 9.484], [-2.583, 7.304, 9.542], [3.877, 4.495, 9.524], [-3.827, 8.088, 9.51], [-1.246, 4.508, 9.545], [2.565, 3.796, 9.41], [-2.496, 3.638, 9.629], [-1.272, 8.071, 9.589], [1.286, 4.467, 9.627], [-0.659, 1.962, 10.98], [1.065, 8.655, 11.148], [-0.103, 4.41, 11.655], [-3.996, 7.422, 11.63], [-1.363, 8.901, 11.751], [2.343, 6.389, 11.88], [-0.015, 6.921, 12.632], [1.368, 2.509, 12.664], [-2.315, 5.136, 12.69], [3.816, 4.092, 12.694], [-2.324, 7.624, 13.626], [1.472, 4.817, 13.691], [0.217, 9.412, 13.653], [-1.05, 3.043, 13.68], [0.436, 0.987, 14.614], [-0.852, 5.498, 14.673], [2.966, 2.806, 14.699], [1.699, 7.334, 14.654], [-3.218, 6.159, 15.637], [0.616, 3.422, 15.658], [-0.663, 7.952, 15.636], [3.176, 5.222, 15.645], [-1.788, 4.098, 16.623], [2.038, 1.398, 16.621], [0.791, 5.922, 16.632], [4.609, 3.215, 16.622], [-0.305, 2.02, 17.607], [-1.586, 6.541, 17.605], [2.243, 3.835, 17.628], [0.971, 8.353, 17.606], [-3.94, 7.183, 18.603], [-0.116, 4.445, 18.603], [-1.407, 8.974, 18.592], [2.461, 6.267, 18.616], [-2.506, 5.137, 19.58], [1.326, 2.432, 19.603], [0.046, 6.94, 19.574], [3.87, 4.238, 19.596], [-1.029, 3.051, 20.566], [-2.31, 7.581, 20.575], [1.501, 4.879, 20.572], [0.218, 9.378, 20.528]]}}], "notes_on_the_results": {"notes": ["the search could add or remove atoms at the chemical potentials given, as if from a reservoir, and the interface energy includes what that gained; had the two crystals been their only source, with pure elements left over, the same cells would give 4.78 J/m², or less if those elements reacted in turn"]}, "run_times": ["structure search with the learned potential PET-MAD, 3 runs (235 to 249 atoms): 911 to 997 s each on 16 vCPUs (Intel Xeon).", "r²SCAN relaxation in our DFT code, 3 runs (235 to 249 atoms): 275 to 420 s each on 16 vCPUs (AMD EPYC).", "r²SCAN single point in our DFT code (249 atoms): 642 s on 16 vCPUs (AMD EPYC).", "r²SCAN single point in our DFT code, 2 runs (235 to 236 atoms): 101 to 163 s each on 16 vCPUs (AMD EPYC, Intel Xeon)."]}